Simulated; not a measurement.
{"formula": "Na3SbS4", "space_group": "I-43m", "property": "relaxed structure and formation energy", "method": {"name": "r²SCAN", "program": "dft", "known_error": "On compounds other than oxides and halides in our tests, it missed measured formation enthalpies by 0.06 eV per atom and volumes by 1.6% on average. Its competing phases and elements may have used one too. Put on one zero, their energies agreed within 0.13 meV per atom in nine of ten, but about one magnetic run in fifty ended in another state."}, "notes": ["A learned potential took the relaxation's first steps, and DFT finished it. No distortion of lower symmetry was looked for, except any that an order of spins or orbitals brings, so the crystal may be unstable against one.", "The values with spin–orbit coupling rest on a further run, with no atom moved. All the others leave it out.", "The hull is built from a list of measured and predicted phases of these elements, in the same method. Most of those were relaxed by a learned potential and then loosely by DFT, which in a few left the potential's cell as it was.", "The formation energy is relative to bcc Na, rhombohedral Sb and orthorhombic S₈.", "The gap in r²SCAN is typically 20 to 30% too narrow, by our tests."], "caution": "Some of these results are doubtful; see the notes after them.", "structure": {"cell": {"a": 7.177}, "sites": [["Na", "6b", 0, 0.5, 0.5], ["Sb", "2a", 0, 0, 0], ["S", "8c", 0.1887, 0.1887, 0.1887]], "relaxed_in": "r²SCAN", "before_relaxation": {"source": "a calculated one from the Materials Project", "space_group": "I-43m", "cell": {"a": 7.167}, "sites": [["Na", "6b", 0, 0.5, 0.5], ["Sb", "2a", 0, 0, 0], ["S", "8c", 0.1891, 0.1891, 0.1891]]}}, "values": {"formation_energy_eV_per_atom": -0.935, "energy_above_hull_meV_per_atom": 5, "cohesive_energy_eV_per_atom": 3.13, "band_gap_eV": 2.43, "gap_is_direct": true, "least_direct_gap_eV": 2.43, "density_g_per_cm3": 2.87, "volume_Å3_per_atom": 23.11, "magnetic_order": "none", "formation_energy_with_spin_orbit_eV_per_atom": -0.933, "band_gap_with_spin_orbit_eV": 2.42, "least_direct_gap_with_spin_orbit_eV": 2.42, "dimensions_of_bonding": 3, "is_polar": false, "nearest_neighbours_Å": {"Sb–S": 2.35, "Na–S": 2.94}, "neighbours": {"Na": "8 S (4 at 2.94 and 4 at 3.44 Å) [NaS₈ triangular dodecahedron]", "Sb": "4 S at 2.35 Å [SbS₄ tetrahedron]", "S": "1 Sb at 2.35 Å and 6 Na (3 at 2.94 and 3 at 3.44 Å)"}, "shortest_distances_of_other_pairs_Å": {"Na–Na": 3.59, "Na–Sb": 3.59}, "lowest_mixture_of_other_formulas": [{"formula": "Na3SbS3", "space_group": "I-43m", "share_of_atoms": 0.583, "formation_energy_eV_per_atom": -1.052, "structure_is_by_analogy": true}, {"formula": "NaS2", "space_group": "I-42d", "share_of_atoms": 0.25, "formation_energy_eV_per_atom": -0.709, "structure_is_from": "the Materials Project"}, {"formula": "NaSbS2", "space_group": "C2/c", "share_of_atoms": 0.167, "formation_energy_eV_per_atom": -0.808, "structure_is_from": "the Materials Project"}], "energy_above_that_mixture_meV_per_atom": -10}, "measured": ["The measured melting point is 894 K (quoted by Alders, thesis, 2022).", "Measured on Na3SbS4 (P-421c): volume 23.39 Å³/atom (diffraction)."], "notes_on_the_results": {"notes": ["In a separate calculation of its elastic constants at 0 K, a strain lowered the structure's energy, so it came out mechanically unstable. These values are for it undistorted.", "The crystal lies 5 meV per atom above another structure of this formula, a measured one (COD 4518779) in space group P-42_1c. That structure has a formation energy of −0.941 eV per atom and 23.4 Å³ per atom, and is listed with 16 atoms in its primitive cell. On its own mesh of k-points, that structure's gap is 2.4 eV in r²SCAN.", "The relaxed crystal is itself among the listed phases, one from the Materials Project, and the Materials Project or the COD lists a sample in its space group.", "No moments survive from a start with parallel spins.", "The band gap is direct, at H."]}, "run_times": {"relaxation_and_ground_state": ["r²SCAN single point, 3 runs (8 atoms): from 5 s (32 k-points) to 11 s (6×6×6 k-mesh) on 4 vCPUs, summing to 23 s.", "r²SCAN relaxation (8 atoms, 4×4×4 k-mesh, 5 steps): 6 s on 4 vCPUs (AMD EPYC).", "r²SCAN single point with band energies, 2 runs (8 atoms, 4×4×4 k-mesh): 6 s (bands at 12 k-points) and 7 s (bands at 32 k-points) on 4 vCPUs (AMD EPYC).", "r²SCAN+SOC single point with band energies (8 atoms, 32 k-points, bands at 8 k-points): 11 s on 4 vCPUs (AMD EPYC).", "Together these used 3.5 vCPU-minutes."]}}